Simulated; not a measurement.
{"formula": "Ba3LaTa3O12", "space_group": "R3m", "property": "electronic permittivity and Born charges", "method": {"name": "HSE06 perturbation theory, with the ions held, on the structure from r²SCAN", "program": "dft", "known_error": "In our tests of HSE06 on 19 crystals without moments, the electronic permittivity was typically 2% from the measured one, and at worst 35% too low."}, "notes": ["The indices and the reflectance, at normal incidence, hold well below the gap and above the vibrations, and the polarisability is by Clausius and Mossotti's relation. A single permittivity is a mean over directions, and the single index and the reflectance follow from the mean electronic permittivity. The principal indices are listed lowest first, and the birefringence is their spread.", "Tensors have x along a and y in the plane of a and b, and a Born tensor is that of the atom at its site's listed position, with a row for each direction of the field. An element's sites are numbered in the structure's order.", "The values leave out spin–orbit coupling.", "The remaining notes are on the crystal's structure and ground state.", "In a wide-gap oxide of Ti, V, Nb, Ta, Mo or W, the gap in r²SCAN is typically 0 to 15% below the measured edge of absorption, by our tests."], "caution": "Some of these results are doubtful; see the notes after them.", "values": {"electronic_permittivity": 4.42, "refractive_index": 2.1, "principal_refractive_indices": [2.061, 2.124, 2.124], "birefringence": 0.063, "reflectance_below_the_gap": 0.126, "electronic_polarisability_Å3_per_formula_unit": 33.6, "electronic_permittivity_tensor": [[4.51, 0, 0], [0, 4.51, 0], [0, 0, 4.25]], "born_charges_e": [{"site": "Ba1", "mean": 2.94, "tensor": [[2.85, 0, 0], [0, 2.85, 0], [0, 0, 3.13]]}, {"site": "Ba2", "mean": 2.76, "tensor": [[2.87, 0, 0], [0, 2.87, 0], [0, 0, 2.52]]}, {"site": "Ba3", "mean": 2.71, "tensor": [[2.88, 0, 0], [0, 2.88, 0], [0, 0, 2.38]]}, {"site": "La", "mean": 4.78, "tensor": [[4.6, 0, 0], [0, 4.6, 0], [0, 0, 5.15]]}, {"site": "Ta1", "mean": 6.67, "tensor": [[7.04, 0, 0], [0, 7.04, 0], [0, 0, 5.93]]}, {"site": "Ta2", "mean": 6.02, "tensor": [[6.33, 0, 0], [0, 6.33, 0], [0, 0, 5.39]]}, {"site": "Ta3", "mean": 7.16, "tensor": [[7.4, 0, 0], [0, 7.4, 0], [0, 0, 6.67]]}, {"site": "O1", "mean": -2.72, "tensor": [[-3.3, 0.85, -1.1], [0.85, -2.31, 0.63], [-1.09, 0.63, -2.55]]}, {"site": "O2", "mean": -2.93, "tensor": [[-3.5, 0.9, -1.39], [0.9, -2.46, 0.8], [-1.25, 0.72, -2.83]]}, {"site": "O3", "mean": -2.49, "tensor": [[-2.96, 0.61, -0.64], [0.61, -2.25, 0.37], [-0.76, 0.44, -2.26]]}, {"site": "O4", "mean": -2.87, "tensor": [[-3.46, 0.91, -1.37], [0.91, -2.41, 0.79], [-1.22, 0.71, -2.75]]}]}, "measured": ["Measured on Ba3La(TaO4)3 (phase not stated): refractive index 2.161 (at 589 nm, middle principal value).", "Measured on Ba3La(TaO4)3 (phase not stated): refractive index 2.021 (at 589 nm, least principal value)."], "structure": {"cell": {"a": 5.751, "c": 27.678}, "sites": [["Ba", "3a", 0, 0, 0], ["Ba", "3a", 0, 0, 0.1546], ["Ba", "3a", 0, 0, 0.5776], ["La", "3a", 0, 0, 0.722], ["Ta", "3a", 0, 0, 0.2901], ["Ta", "3a", 0, 0, 0.4434], ["Ta", "3a", 0, 0, 0.8664], ["O", "9b", 0.1662, 0.8338, 0.3241], ["O", "9b", 0.1656, 0.8344, 0.9091], ["O", "9b", 0.1685, 0.8315, 0.078], ["O", "9b", 0.1689, 0.8311, 0.4934]], "relaxed_in": "r²SCAN", "starting_structure": "a calculated one from the Materials Project"}, "ground_state": {"method": "r²SCAN", "program": "dft", "energy_above_hull_meV_per_atom": 42, "magnetic_order": "none"}, "notes_on_the_results": {"notes": ["The structure's stability wasn't tested in HSE06. In r²SCAN a vibration at Γ is imaginary, at 165i cm⁻¹."]}, "run_times": {"this_property": ["HSE06 single point (19 atoms, 16 k-points): 13 s on 16 vCPUs (AMD EPYC).", "HSE06 DFPT permittivity and Born charges with their ground state (19 atoms, 16 k-points, further k-points of its own for the field's response): 68 s on 16 vCPUs (AMD EPYC).", "Together these used 22 vCPU-minutes."]}}